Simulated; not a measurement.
{"material": "amorphous Bi₂₁Si₁₀Te₆₉ oxide", "nominal_atomic_percent": {"Bi": 7.25, "O": 65.46, "Si": 3.45, "Te": 23.83}, "how_its_cells_were_made": "The learned potential PET-MAD-S 1.6 cooled 6 melts of about 101 atoms (starting temperature 2800 to 3100 K) at 62 to 69 K/ps, with its pressure corrected to DFT's, to 45% of their starting temperature, and then to 300 K in a few ps. VASP, in r²SCAN+rVV10 without spin, then relaxed each glass's atoms and volume at 0 K. Springs kept the hot anions from pairing. So fast a quench leaves more disorder than a real glass has, and the composition may really crystallise or unmix.", "cell": "Number 5 of 6. One cell's values scatter about the glass's.", "atoms_in_the_cell": {"Bi": 6, "O": 65, "Si": 4, "Te": 24}, "structure": {"method": "A learned potential's quench, last relaxed in r²SCAN+rVV10 by our DFT code.", "cubic_cell_side_angstrom": 11.605, "positions_angstrom": {"Bi": [[8.3, 7.83, 2.08], [10.88, 6.54, 9.89], [2.33, 4.58, 11.3], [3.77, 8.21, 5.0], [1.1, 5.55, 6.81], [3.14, 11.51, 10.85]], "O": [[0.65, 8.83, 0.78], [6.93, 7.81, 8.76], [0.99, 4.76, 9.52], [0.22, 4.3, 0.71], [0.99, 6.96, 2.4], [2.79, 4.81, 2.61], [6.52, 2.48, 5.92], [5.03, 7.9, 11.22], [0.55, 7.5, 8.05], [4.72, 9.54, 6.97], [3.32, 9.87, 3.64], [6.23, 8.87, 4.88], [9.54, 8.23, 9.38], [6.2, 2.97, 9.04], [2.61, 0.43, 1.56], [10.09, 5.33, 8.17], [4.31, 10.43, 1.12], [9.0, 1.07, 11.33], [10.84, 8.87, 3.13], [4.04, 3.39, 7.1], [4.36, 7.2, 2.97], [10.87, 6.2, 5.39], [0.67, 2.93, 7.66], [3.28, 6.26, 7.12], [7.49, 5.21, 7.44], [8.5, 7.65, 6.19], [1.94, 6.33, 4.83], [5.12, 10.62, 10.29], [4.87, 1.86, 11.0], [10.53, 1.96, 2.86], [3.07, 11.28, 8.39], [9.46, 11.44, 7.33], [2.47, 9.46, 10.66], [9.48, 5.0, 10.9], [6.6, 6.23, 1.53], [5.18, 4.81, 5.42], [8.42, 9.69, 3.8], [3.95, 4.4, 9.71], [1.94, 8.92, 6.14], [1.95, 2.44, 10.08], [5.7, 2.47, 3.03], [10.89, 2.8, 9.98], [6.57, 0.2, 0.62], [6.1, 10.75, 3.07], [8.74, 1.36, 4.87], [11.07, 10.37, 5.26], [11.18, 1.64, 5.45], [9.05, 2.91, 6.94], [1.96, 6.78, 11.0], [1.94, 1.47, 4.0], [4.4, 5.49, 0.7], [5.68, 7.11, 6.45], [9.64, 10.41, 1.32], [0.52, 11.17, 2.81], [8.71, 6.46, 3.61], [10.16, 7.24, 1.21], [7.73, 7.41, 11.19], [4.24, 0.72, 6.0], [0.05, 0.67, 0.35], [1.47, 3.77, 5.28], [7.66, 9.88, 10.36], [0.36, 10.28, 7.96], [8.33, 3.44, 3.17], [7.06, 11.23, 5.58], [7.15, 2.8, 0.6]], "Si": [[8.02, 8.36, 9.86], [11.41, 7.98, 1.89], [0.74, 3.13, 9.25], [6.97, 10.2, 4.31]], "Te": [[10.38, 9.85, 6.92], [6.84, 8.54, 6.87], [10.3, 10.71, 3.39], [9.93, 2.82, 4.4], [4.78, 2.8, 5.37], [4.13, 11.33, 2.85], [1.81, 8.95, 7.97], [1.18, 5.33, 3.46], [1.03, 1.32, 2.24], [4.98, 5.44, 7.27], [7.36, 1.98, 2.43], [6.02, 6.31, 11.27], [4.73, 11.34, 7.55], [4.81, 5.47, 2.57], [6.84, 1.48, 10.82], [2.5, 8.23, 0.46], [10.26, 3.5, 0.1], [7.93, 1.16, 6.62], [10.22, 11.25, 11.33], [8.61, 4.13, 8.4], [1.37, 1.97, 5.87], [6.1, 9.93, 0.13], [9.01, 5.98, 5.4], [4.34, 2.66, 9.17]]}}, "density": {"method": "The volume that VASP's r²SCAN+rVV10 gave after the learned potential's quench.", "known_error": "It was 4% from the measured density (root mean square) in 45 oxide glasses and dense films.", "g_per_cm3": 5.81}, "thermal_conductivity": {"method": "Calculated by the harmonic theory of Allen and Feldman, in r²SCAN+rVV10 without spin, by our plane-wave PAW DFT code. That relaxed the cell's atoms again at its volume, to 0.003 eV/Å, and found its force constants by perturbation theory, at 500 eV and Γ. They were interpolated to 4×4×4 wavevectors, with the long-ranged forces of the Born charges. A mode's diffusivity sums its couplings to the others by the heat flux, and we gave that sum's delta function a Gaussian's standard deviation of 0.93 meV, which is four spacings of the lower half of the modes. The modes have Bose–Einstein statistics, and the structure is frozen at every temperature. Anharmonicity, the long free paths of sound waves, any electrons' heat and a film's interfaces are left out.", "known_error": "It usually reads low, and it failed its check on films. For about 55 bulk oxide glasses at room temperature, it gave a median 0.8 of the measured value, and 0.65 to 1.1 for eight in ten. About a quarter of those were measured as diffusivities, which we multiplied by our own heat capacities. For 19 oxide and nitride films the median was 0.8 too, but that range was 0.5 to 1.6, and it predicted the changes between one laboratory's films no better than assuming none. In–Zn and In–Ga–Zn oxides read 0.45 to 0.75, and no oxide of Hf or Zr could be checked. Other temperatures are nearly unchecked, and the cold values can be much lower still, as Si₃N₄'s was at 100 K.", "cautions": ["Some of these results are doubtful; see the notes after them."], "at_300_k_w_per_m_k": 0.488, "along_x_y_and_z_at_300_k_w_per_m_k": [0.536, 0.472, 0.458], "by_temperature_w_per_m_k": {"100 K": 0.291, "150 K": 0.368, "200 K": 0.422, "250 K": 0.46, "300 K": 0.488, "400 K": 0.524, "500 K": 0.545, "600 K": 0.557}, "notes_on_the_results": {"cautions": ["In this cell, some interpolated modes away from Γ are imaginary, and are left out."]}}, "dielectric_response": {"method": "Perturbation theory in r²SCAN+rVV10 by our DFT code, on a shifted 2×2×2 mesh, with the ions' part from the harmonic modes at Γ. One soft mode can dominate that part in a cell.", "known_error": "These weren't themselves checked against measurements. In 356 oxide cells both constants were a median 2% above those of a method in VASP, whose static constant erred by about 25% against measured oxides. That one was 1.6 to 1.8 times too high for five of nine films with much La or Zr, and only 0.4 to 0.6 of the four highest measured constants, those of Nb₂O₅, SrTa₂O₆, LaLuO₃ and a bismuth borate.", "electronic_dielectric_constant": 4.46, "static_dielectric_constant": 22.5, "mean_born_charges_e": {"Bi": 4.67, "O": -2.22, "Si": 3.54, "Te": 4.24}}, "run_times": ["r²SCAN+rVV10 relaxation, perturbation theory with a field and Allen–Feldman sums in our DFT code (99 atoms): 692 s on 16 vCPUs (AMD EPYC)."]}